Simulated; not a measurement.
{"formula": "ZnS", "space_group": "P6_3mc", "property": "relaxed structure and formation energy", "method": {"name": "r²SCAN", "program": "dft", "known_error": "On compounds other than oxides and halides in our tests, it missed measured formation enthalpies by 0.06 eV per atom and volumes by 1.6% on average. Its competing phases and elements may have used one too. Put on one zero, their energies agreed within 0.13 meV per atom in nine of ten, but about one magnetic run in fifty ended in another state."}, "notes": ["A learned potential took the relaxation's first steps, and DFT finished it. No distortion of lower symmetry was looked for, except any that an order of spins or orbitals brings, so the crystal may be unstable against one.", "The hull is built from a list of measured and predicted phases of these elements, in the same method. Most of those were relaxed by a learned potential and then loosely by DFT, which in a few left the potential's cell as it was.", "The formation energy is relative to hcp Zn and orthorhombic S₈.", "The gap in r²SCAN is typically 20 to 30% too narrow, by our tests."], "values": {"formation_energy_eV_per_atom": -0.979, "energy_above_hull_meV_per_atom": 0, "cohesive_energy_eV_per_atom": 3.19, "band_gap_eV": 2.78, "gap_is_direct": true, "least_direct_gap_eV": 2.78, "density_g_per_cm3": 4.13, "volume_Å3_per_atom": 19.59, "magnetic_order": "none", "dimensions_of_bonding": 3, "is_polar": true, "nearest_neighbours_Å": {"Zn–S": 2.33}, "neighbours": {"Zn": "4 S (3 at 2.33 and 1 at 2.34 Å) [ZnS₄ tetrahedron]", "S": "4 Zn (3 at 2.33 and 1 at 2.34 Å)"}, "shortest_distances_of_other_pairs_Å": {"Zn–Zn": 3.81}, "lowest_mixture_of_other_formulas": [{"formula": "ZnS2", "space_group": "Pa-3", "share_of_atoms": 0.75, "formation_energy_eV_per_atom": -0.51, "structure_is_from": "the Materials Project"}, {"formula": "Zn", "share_of_atoms": 0.25}], "energy_above_that_mixture_meV_per_atom": -597}, "measured": ["Measured at an unlisted temperature: a = 3.823 Å and c = 6.261 Å (Kisi and Elcombe, Acta Crystallographica C, 1989; COD 1100044). The relaxed volume is 1.1% smaller. In the measured cell, the relaxed fractional coordinates put every atom within 0.01 Å of its measured place.", "The measured band gap is 3.87 eV, at an unstated temperature, taken here to be of the form with space group P6_3mc (quoted by Ulian et al., American Mineralogist, 2020).", "The measured binding energy of the exciton is 0.041 eV, at room temperature, by spectroscopic ellipsometry, on a film (quoted by Baskoutas et al., Scientific Reports, 2017).", "The measured electron mass is 0.28 mₑ, along the c axis (quoted by Karazhanov et al., arXiv:cond-mat/0608107, 2006).", "The measured hole mass is 1.4 mₑ, along c, for the top (A) valence band (quoted by Karazhanov et al., arXiv:cond-mat/0608107, 2006).", "The measured hole mass is 0.49 mₑ, in the basal plane, for the top (A) valence band (quoted by Karazhanov et al., arXiv:cond-mat/0608107, 2006).", "The measured bulk modulus is 76.4 GPa, from the elastic constants (assessed by Ulian et al., American Mineralogist, 2020).", "The measured isotropic shear modulus is 33.3 GPa, from the elastic constants (assessed by Ulian et al., American Mineralogist, 2020).", "The measured isotropic Young's modulus is 87.3 GPa, from the elastic constants (assessed by Ulian et al., American Mineralogist, 2020).", "The measured isotropic Poisson's ratio is 0.31, from the elastic constants (assessed by Ulian et al., American Mineralogist, 2020).", "The measured heat capacity is 22.95 J/(K·mol of atoms), at 298 K (assessed by Robie and Hemingway, U.S. Geological Survey Bulletin 2131, 1995).", "The measured standard entropy is 29.4 J/(K·mol of atoms), at 298 K (assessed by Robie and Hemingway, U.S. Geological Survey Bulletin 2131, 1995).", "The measured linear thermal expansion is 4.59 × 10⁻⁶/K, along c, at 300 K (quoted by Adachi, Properties of Semiconductor Alloys, 2009).", "The measured linear thermal expansion is 6.54 × 10⁻⁶/K, in the basal plane, at 300 K (quoted by Adachi, Properties of Semiconductor Alloys, 2009).", "The measured refractive index is 2.288, for light of 1.4 μm polarised along c, at room temperature (quoted by Durvasula and Murarka, GACIAC HB-84-01, 1984).", "The measured refractive index is 2.285, for light of 1.4 μm polarised in the basal plane, at room temperature (quoted by Durvasula and Murarka, GACIAC HB-84-01, 1984).", "The measured elastic constants are C₁₁ = 124 GPa, C₁₂ = 60 GPa, C₁₃ = 45 GPa, C₃₃ = 140 GPa and C₄₄ = 29 GPa (quoted by Ulian et al., American Mineralogist, 2020).", "The measured elastic constant C₆₆ is 32.4 GPa (quoted by Grünwald et al., arXiv:1201.2992, 2012).", "A measured gap includes the effects of vibrations and of spin–orbit coupling, which usually narrow it, and an optical one is lower again by the exciton's binding. Where the gap is indirect, a value that isn't said to be direct or indirect may be the lowest direct gap.", "Measured: band gap 3.91 eV (2H, 2 K, gap at Gamma).", "Measured on ZnS (phase not stated): cohesive energy 3.18 eV per atom (heats of formation).", "Measured on ZnS (zinc blende, F-43m): cohesive energy 3.16 eV per atom.", "Measured on ZnS (sphalerite, F-43m): cohesive energy 3.17 eV per atom.", "Measured: density 4.09 g/cm³ (wurtzite 2H, X-ray density).", "Measured on ZnS (zincblende, F-43m): formation enthalpy -205 kJ/mol (298 K).", "Measured on ZnS (sphalerite, F-43m): formation enthalpy -202.9 kJ/mol, or -1.051 eV/atom (298 K).", "Measured: volume 19.81 Å³/atom (diffraction)."], "structure": {"cell": {"a": 3.806, "c": 6.245}, "sites": [["Zn", "2b", "1/3", "2/3", 0], ["S", "2b", "1/3", "2/3", 0.3743]], "relaxed_in": "r²SCAN", "before_relaxation": {"source": "a measured one from the Crystallography Open Database", "space_group": "P6_3mc", "cell": {"a": 3.823, "c": 6.261}, "sites": [["Zn", "2b", "1/3", "2/3", 0], ["S", "2b", "1/3", "2/3", 0.3748]]}}, "notes_on_the_results": {"notes": ["Through its 4 S, Zn shares corners with 12 Zn (Zn–S–Zn 109 to 110°).", "Another structure of this formula, a measured one (COD 9000107) in space group F-43m, lies 3 meV per atom below the crystal, which counts as a tie, and has nearly the same volume.", "No moments survive from a start with parallel spins.", "The band gap is direct, at Γ."]}, "run_times": {"relaxation_and_ground_state": ["r²SCAN single point, 2 runs (4 atoms): 4 s (600 k-points) and 5 s (144 k-points, spin-polarised) on 4 vCPUs (AMD EPYC).", "r²SCAN relaxation (4 atoms, 144 k-points, 4 steps): 4 s on 4 vCPUs (Intel Xeon Platinum 8488C).", "r²SCAN single point with band energies, 2 runs (4 atoms, 144 k-points): 4 s (bands at 3 k-points) and 13 s (bands at 88 k-points) on 4 vCPUs.", "Together these used 2.0 vCPU-minutes."]}}